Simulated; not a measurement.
{"case": "S in place of Ge at the interface of NiGe(001) on Ge(001)", "method": "The results below are calculated by density functional theory, and not measured. Each follows the name of its functional. The learned potential PET-MAD relaxed 308 starting structures. From its lowest, undistorted sites and displacements of the best, r²SCAN in our DFT code (PAW, 500 eV, Gaussian smearing of 0.1 eV) relaxed 37 to 0.02 eV/Å on a shifted 3×2 k-mesh, and gave the listed sites' values on 5×4. The slab has a dipole correction. Its two ends are held, at the distance that PET-MAD's relaxation or else the clean cell gave, unless r²SCAN's stress across it was over 0.3 GPa and so reset that. HSE06, also in our DFT code, ran on the whole cell at r²SCAN's structures. Its value is its difference from r²SCAN on 2×2, added to r²SCAN's. Taking that on 2×2 with another shift instead moves the energies and shifts that are given by up to 0.07 eV. For 6 of HSE06's sites our DFT code warned that a state with a gap or unpaired electrons might lie lower, which wasn't pursued. Band edges are the bulk crystal's in the same functional, placed in the cell by the potential at its atoms. A site has spin only where a moment is given. Nothing has spin–orbit coupling.", "check_against_measurements": "This method failed its check against measurements: r²SCAN missed 14 segregation and partition energies at silicides and germanides by 0.46 eV (root mean square), against 0.28 eV for guessing zero, though nearly all of those rest on one study each and about half weren't at equilibrium. Its shifts at the lowest site missed 22 measured changes in the effective barrier, mostly at unknown densities of dopant, by 0.26 eV, against 0.29 eV for guessing no change, and had the right sign for only 11 of the 15 that were 0.1 eV or more. No measurement tested the segregation energy from the semiconductor's interior, which site is lowest, the barriers themselves, or any value in HSE06 or at the lower density.", "numerical_checks": "In 24 cases at contacts, r²SCAN single points in VASP came within 0.08 eV of our DFT code's for one segregation energy each and any shift, and a finer k-mesh moved those by up to 0.04 eV. A longer search found no lower site for that energy but for a form of Se in Si that only a dense sheet can take. A slab thinner by a fifth moved four dopants' energies at one contact by up to 0.07 eV from the semiconductor's interior and 0.13 eV from the metal's.", "limits": "This is one ordered interface at 0 K, with one dopant atom in each cell. It has no steps, dislocations, vacancies, clusters or second phases, which can dominate a real sample, and nothing tests whether so much of the dopant would dissolve.", "interface": "Calculated figures here are r²SCAN's, unless another method is named. NiGe (MnP type, space group Pnma, with a = 5.31, b = 3.45 and c = 5.80 Å before straining) is laid with its (001) face on Ge(001), and its [2 1 0] direction along the semiconductor's [0 1 0]. The semiconductor has r²SCAN's own lattice, and the contact is strained to fit it, by +1.7% along that direction and +3.8% across it, with a shear strain of 0.8%. That leaves it under a mean tension of 3.8 GPa, which a relaxed film lacks. That stress lowers a dopant's energy inside the contact by about 0.12 eV for each 5 Å³ that it adds, and does the opposite for one that shrinks the crystal. This orientation was picked because it fits a small cell, and needn't be the one in which a real film grows. The Ge ends in a plane of 5 Ge (a whole one has 6), with 1 bond between those atoms. The next plane has 1 Ni, and the one over it 1 Ge. At the interface, 1 Ni lies off the contact's own sites, and is counted with it. The bonds from the semiconductor to the contact, up to 1.2 times the sum of the covalent radii, are 7 Ge–Ni of 2.35 to 2.53 Å and 5 Ge–Ge of 2.43 to 2.80 Å. The slab has 30 Å of the semiconductor under 17 Å of the contact. The contact's far face is held on the strained crystal's sites, and is bare. Hydrogen closes every bond of the semiconductor's far face. In r²SCAN the Fermi level lies in or close to the valence band, so carriers bend the bands, by 0.06 eV between a depth of 8 Å and where the barrier is read. A test of whether the clean slab would keep a magnetic moment gave no result. The learned potential PET-MAD searched over where each crystal ends and how the two lie, with single atoms of Ni and Ge added or removed, and r²SCAN relaxed 10 of its lowest structures. The lowest of those was taken. Short anneals with that potential then found no lower arrangement of the same atoms. The search may have missed a lower structure, and kept only abrupt ones, so any mixing or further reaction of the two crystals is left out. The structure wasn't compared with a measured one.", "definitions": "The segregation energy is that of the cell with S on the lowest site found at the interface, less that with it on the lowest found in one side's interior, both in place of Ge. It is negative where the dopant prefers the interface, which reaches from about 3.7 Å under the boundary to 3.6 Å over it. The boundary is the height at which Ge, below, meets NiGe. The energies in sites count from that lowest site at the interface. Every cell is neutral and has one dopant, so in an interior too the dopants form a sheet. Its carriers can pass to the other side, 1 to 2 nm away, so that reference isn't a bulk crystal's at a set Fermi level. The shift is the doped cell's barrier for electrons less the clean cell's, from the electrostatic potential at the deep atoms of each side, so that it includes any band bending in the first 1 to 2 nm. The barrier for holes changes by as much the other way. A barrier lies between the Fermi level and a band edge of bulk Ge, and is negative where the Fermi level is in that band. S was also tried in place of Ni or as an interstitial, with DFT only where the potential put that near the lowest. Sites that replace different atoms are compared at the chemical potentials that the crystals Ge and NiGe set.", "warnings": ["HSE06 had a coarse k-mesh here, on which other contacts' shifts were up to about 0.1 eV off.", "In r²SCAN the fit leaves NiGe under a mean tension of 3.8 GPa, which can move a misfitting dopant's energy there by tenths of an eV from a relaxed film's.", "There is no value at a lower density, so how far the results are from a lone dopant's is untested.", "Some of these results are doubtful; see the notes after them."], "dopant_density_in_1e14_per_cm2": 1.03, "segregation_energy_eV": {"from the interior of Ge": {"r2SCAN": -2.15, "HSE06": -2.18}, "from the interior of NiGe": {"r2SCAN": -0.9, "HSE06": -1.05}}, "electron_barrier_shift_eV": {"r2SCAN": 0.01, "HSE06": 0.03}, "lowest_site_at_the_interface": {"relaxed_in": "r2SCAN", "place": "the second atomic layer of NiGe", "sort": "in place of Ge", "height_over_the_boundary_A": 0.5, "neighbours": "3 Ni at 2.21 to 2.30 Å and 1 Ge at 2.36 Å", "replaces_atom": 126}, "partition_energy_eV": {"inside NiGe less inside Ge": {"r2SCAN": -1.26, "HSE06": -1.13}}, "barriers_eV": {"r2SCAN": {"clean": {"for electrons": 0.38, "for holes": -0.03}, "doped": {"for electrons": 0.39, "for holes": -0.04}}, "HSE06": {"clean": {"for electrons": 0.73, "for holes": 0.01}, "doped": {"for electrons": 0.76, "for holes": -0.02}}}, "over_all_sorts_of_site_in_r2SCAN": {"lowest_sort": {"at the interface": "as an interstitial", "inside Ge": "in place of Ge", "inside NiGe": "in place of Ge"}, "segregation_energy_eV": {"from the interior of Ge": -2.17, "from the interior of NiGe": -0.91}, "electron_barrier_shift_eV": -0.05}, "sites": [{"relaxed_in": "r2SCAN", "place": "the interior of Ge", "sort": "in place of Ge", "height_over_the_boundary_A": -14.3, "neighbours": "4 Ge at 2.52 to 2.56 Å", "replaces_atom": 77, "counts_as_the_interface": false, "energy_eV": {"r2SCAN": 2.15, "HSE06": 2.18}, "raises_the_upper_ends_levels_against_the_lowers_by_eV": {"r2SCAN": 0.56}}, {"relaxed_in": "r2SCAN", "place": "the interior of Ge", "sort": "in place of Ge", "height_over_the_boundary_A": -13.8, "neighbours": "3 Ge at 2.38 to 2.40 Å", "replaces_atom": 77, "moved_off_that_site_A": 0.9, "counts_as_the_interface": false, "energy_eV": {"r2SCAN": 2.29}}, {"relaxed_in": "r2SCAN", "place": "the seventh atomic layer of Ge", "sort": "in place of Ge", "height_over_the_boundary_A": -8.7, "neighbours": "4 Ge at 2.49 to 2.57 Å", "replaces_atom": 81, "counts_as_the_interface": false, "energy_eV": {"r2SCAN": 1.91}, "raises_the_upper_ends_levels_against_the_lowers_by_eV": {"r2SCAN": 0.48}}, {"relaxed_in": "r2SCAN", "place": "the third atomic layer of Ge", "sort": "in place of Ge", "height_over_the_boundary_A": -3.2, "neighbours": "3 Ge at 2.37 to 2.54 Å", "replaces_atom": 112, "counts_as_the_interface": true, "energy_eV": {"r2SCAN": 0.72, "HSE06": 0.61}, "electron_barrier_shift_eV": {"r2SCAN": -0.18, "HSE06": -0.29}}, {"relaxed_in": "r2SCAN", "place": "the first atomic layer of Ge", "sort": "in place of Ge", "height_over_the_boundary_A": -0.7, "neighbours": "3 Ge at 2.33 to 2.40 Å", "replaces_atom": 144, "counts_as_the_interface": true, "energy_eV": {"r2SCAN": 0.23}, "electron_barrier_shift_eV": {"r2SCAN": -0.1}}, {"relaxed_in": "r2SCAN", "place": "the first atomic layer of Ge", "sort": "in place of Ge", "height_over_the_boundary_A": -0.4, "neighbours": "1 Ni at 2.29 Å and 3 Ge at 2.44 to 2.56 Å", "replaces_atom": 138, "counts_as_the_interface": true, "energy_eV": {"r2SCAN": 0.16}, "electron_barrier_shift_eV": {"r2SCAN": -0.14}}, {"relaxed_in": "r2SCAN", "place": "the interface", "sort": "as an interstitial", "height_over_the_boundary_A": 0.3, "neighbours": "2 Ni at 2.27 to 2.70 Å and 2 Ge at 2.32 to 2.34 Å", "largest_move_of_another_atom_A": 0.7, "counts_as_the_interface": true, "energy_eV": {"r2SCAN": -0.02, "HSE06": -0.07}, "electron_barrier_shift_eV": {"r2SCAN": -0.05, "HSE06": -0.12}}, {"relaxed_in": "r2SCAN", "place": "the interface", "sort": "in place of Ge", "height_over_the_boundary_A": 0.4, "neighbours": "2 Ni at 2.17 to 2.42 Å and 2 Ge at 2.33 to 2.43 Å", "replaces_atom": 120, "moved_off_that_site_A": 1.6, "counts_as_the_interface": true, "energy_eV": {"r2SCAN": 0.02, "HSE06": 0.03}, "electron_barrier_shift_eV": {"r2SCAN": -0.01, "HSE06": -0.04}}, {"relaxed_in": "r2SCAN", "place": "the second atomic layer of NiGe", "sort": "in place of Ge", "height_over_the_boundary_A": 0.5, "neighbours": "3 Ni at 2.21 to 2.30 Å and 1 Ge at 2.36 Å", "replaces_atom": 126, "counts_as_the_interface": true, "energy_eV": {"r2SCAN": 0.0, "HSE06": 0.0}, "electron_barrier_shift_eV": {"r2SCAN": 0.01, "HSE06": 0.03}}, {"relaxed_in": "r2SCAN", "place": "the interior of NiGe", "sort": "in place of Ge", "height_over_the_boundary_A": 8.8, "neighbours": "6 Ni at 2.20 to 2.46 Å", "replaces_atom": 253, "counts_as_the_interface": false, "energy_eV": {"r2SCAN": 0.9, "HSE06": 1.05}}, {"relaxed_in": "r2SCAN", "place": "the interior of NiGe", "sort": "in place of Ge", "height_over_the_boundary_A": 9.7, "neighbours": "6 Ni at 2.20 to 2.44 Å", "replaces_atom": 259, "counts_as_the_interface": false, "energy_eV": {"r2SCAN": 0.93}}], "change_in_an_electrons_potential_energy": {"about": "In r²SCAN, with the dopant on that lowest site: the median over the other atoms in slices of 4 Å, against the deep atoms of Ge.", "height_over_the_boundary_A": [-29, -26, -21, -18, -14, -10, -6, -2, 2, 6, 10, 14, 17], "eV": [0.0, 0.0, 0.0, 0.0, 0.0, 0.01, 0.01, 0.01, -0.03, -0.02, -0.01, -0.01, -0.01]}, "structures": {"about": "Cartesian positions in Å, both relaxed in r²SCAN. The doped one has the lowest site at the interface, and began from PET-MAD's relaxed structure. Atoms count from 1.", "cell": [[4.013, 8.0261, 0.0], [-8.0261, 8.0261, 0.0], [0.0, 0.0, 61.3944]], "boundary_z": 37.74, "held_atoms": [1, 2, 8, 9, 15, 16, 22, 23, 29, 30, 36, 37, 43, 44, 45, 46, 47, 48, 49, 50, 51, 52, 53, 54, 198, 199, 200, 201, 214, 215, 216, 217, 230, 231, 232, 233, 246, 247, 248, 249, 262, 263, 264, 265], "clean": ["Ge -0.010 2.310 7.882", "Ge -2.016 13.998 9.213", "Ge -6.029 7.983 10.627", "Ge -0.009 12.046 12.042", "Ge -4.022 6.026 13.460", "Ge 1.998 10.033 14.879", "Ge -2.014 4.014 16.298", "Ge -0.009 6.323 7.883", "Ge -6.029 9.985 9.212", "Ge -6.029 11.995 10.627", "Ge -4.022 8.033 12.042", "Ge -4.022 10.040 13.460", "Ge -2.015 6.020 14.878", "Ge -2.014 8.026 16.297", "Ge -0.010 10.336 7.882", "Ge 1.997 5.971 9.213", "Ge 1.997 7.983 10.627", "Ge -4.022 12.046 12.042", "Ge -4.022 14.052 13.460", "Ge -2.015 10.033 14.879", "Ge -2.014 12.040 16.298", "Ge -4.023 6.323 7.883", "Ge 1.997 9.985 9.212", "Ge -2.016 3.969 10.627", "Ge 4.004 8.033 12.042", "Ge -0.009 2.014 13.460", "Ge -2.015 14.046 14.878", "Ge -6.028 8.026 16.297", "Ge -4.023 10.336 7.882", "Ge -2.016 5.972 9.213", "Ge -2.016 7.983 10.627", "Ge -0.009 4.020 12.042", "Ge -0.009 6.026 13.460", "Ge -6.028 10.033 14.879", "Ge 1.999 4.014 16.298", "Ge -4.023 14.349 7.883", "Ge -2.016 9.985 9.213", "Ge -2.016 11.995 10.627", "Ge -0.009 8.033 12.042", "Ge -0.009 10.040 13.460", "Ge 1.998 6.020 14.878", "Ge 1.999 8.026 16.297", "H -0.009 3.816 7.617", "H -0.009 1.657 6.500", "H -0.009 5.671 6.500", "H -0.009 7.829 7.618", "H -0.009 11.842 7.617", "H -0.010 9.683 6.500", "H -4.023 7.829 7.619", "H -4.023 5.671 6.500", "H -4.023 11.842 7.617", "H -4.022 9.683 6.500", "H -4.022 13.697 6.500", "H -4.022 15.855 7.619", "Ge 4.005 8.026 17.717", "Ge -0.008 2.006 19.136", "Ge -2.013 14.047 20.558", "Ge -6.026 8.028 21.979", "Ge -0.006 12.037 23.392", "Ge -4.023 6.017 24.809", "Ge 2.003 10.033 26.246", "Ge -2.017 4.018 27.666", "Ge 4.008 8.020 29.077", "Ge -0.008 4.014 17.718", "Ge -0.007 6.021 19.138", "Ge -6.027 10.032 20.555", "Ge 2.000 4.011 21.974", "Ge -4.019 8.030 23.399", "Ge -4.017 10.037 24.821", "Ge -2.018 6.011 26.226", "Ge -2.010 8.018 27.635", "Ge -0.011 4.024 29.090", "Ge -0.007 8.026 17.716", "Ge -0.007 10.032 19.135", "Ge 2.000 6.021 20.558", "Ge 2.001 8.027 21.979", "Ge -4.018 12.037 23.392", "Ge -4.019 14.041 24.811", "Ge -2.006 10.039 26.237", "Ge -2.008 12.048 27.661", "Ge -0.006 7.999 29.053", "Ge -0.008 12.040 17.718", "Ge -4.020 6.021 19.138", "Ge 1.999 10.032 20.556", "Ge -2.013 4.013 21.973", "Ge 4.007 8.028 23.401", "Ge -0.005 2.011 24.821", "Ge -2.014 14.047 26.232", "Ge -6.029 8.028 27.648", "Ge -0.009 12.045 29.094", "Ge -4.021 8.026 17.716", "Ge -4.020 10.032 19.136", "Ge -2.013 6.022 20.557", "Ge -2.012 8.028 21.979", "Ge -0.007 4.011 23.392", "Ge -0.006 6.014 24.814", "Ge -6.025 10.042 26.243", "Ge 2.004 4.020 27.674", "Ge -4.014 8.033 29.049", "Ge -4.021 12.040 17.718", "Ge -4.020 14.047 19.138", "Ge -2.013 10.031 20.554", "Ge -2.012 12.036 21.973", "Ge -0.005 8.026 23.400", "Ge -0.001 10.035 24.819", "Ge 2.002 6.010 26.231", "Ge 2.007 8.012 27.649", "Ge -4.007 12.050 29.091", "Ge -0.029 2.004 30.486", "Ge -5.980 6.053 31.944", "Ge -6.013 8.086 33.363", "Ge -0.015 12.008 34.835", "Ge -4.318 6.027 36.215", "Ge -1.775 1.861 37.879", "Ge -0.001 6.028 30.527", "Ge -6.032 10.030 31.873", "Ge -6.010 12.011 33.302", "Ge -4.066 8.114 34.875", "Ge -3.799 10.168 36.271", "Ge -2.203 6.168 37.468", "Ge -0.026 9.993 30.462", "Ge 2.022 6.033 31.941", "Ge 2.013 8.049 33.367", "Ge -3.920 12.004 34.624", "Ge -4.042 14.004 36.000", "Ge -1.210 8.295 38.191", "Ge -4.005 6.053 30.491", "Ge 1.957 10.012 31.889", "Ge -2.095 3.999 33.280", "Ge 0.011 0.078 34.796", "Ge 0.062 2.116 36.225", "Ge -2.339 13.780 37.760", "Ge -4.012 10.023 30.482", "Ge -2.023 6.055 31.944", "Ge -2.030 8.030 33.438", "Ge -0.078 3.945 34.606", "Ge -0.122 5.911 36.032", "Ge -5.926 10.801 37.437", "Ge -3.991 14.055 30.525", "Ge -2.008 9.978 31.908", "Ge -1.925 12.002 33.270", "Ge 0.029 8.058 34.825", "Ge 0.100 10.015 36.417", "Ge 1.967 5.280 37.155", "Ni 3.095 8.634 39.692", "Ni -2.247 2.904 40.124", "Ge -6.598 7.987 39.125", "Ge 0.147 2.423 40.828", "Ni -6.157 7.175 42.435", "Ni 0.615 1.540 43.161", "Ge 3.528 7.800 41.950", "Ge -1.731 2.178 43.676", "Ni -3.094 5.468 39.695", "Ni -4.514 8.011 40.343", "Ge -0.934 4.591 39.093", "Ge -2.271 7.292 40.908", "Ni -0.583 3.901 42.495", "Ni -1.793 6.332 43.163", "Ge -2.844 4.540 41.877", "Ge -4.094 7.042 43.650", "Ni -5.825 10.209 39.711", "Ni 1.047 4.676 40.367", "Ge -3.565 9.885 39.184", "Ge -4.652 12.094 40.720", "Ni -2.970 8.851 42.465", "Ni -4.157 11.220 43.079", "Ge -5.332 9.458 41.956", "Ge 1.522 3.786 43.652", "Ni -0.166 7.017 39.842", "Ni -1.299 9.533 40.287", "Ge 2.096 6.549 39.221", "Ge 0.980 8.781 40.874", "Ni 2.642 5.521 42.463", "Ni 1.432 7.948 43.144", "Ge 0.300 6.140 42.010", "Ge -0.908 8.626 43.668", "Ni -2.519 12.136 39.567", "Ni -3.809 14.332 40.331", "Ge -0.286 11.487 39.075", "Ge -5.300 5.755 40.758", "Ni 0.206 10.371 42.417", "Ni -0.932 12.802 43.074", "Ge -2.099 11.117 41.816", "Ge -3.275 13.448 43.619", "Ni -1.884 10.416 37.726", "Ni 3.061 8.699 45.282", "Ni -2.165 3.082 45.933", "Ge -6.627 8.052 44.729", "Ge 0.183 2.424 46.475", "Ni -6.181 7.171 48.081", "Ni 3.070 8.724 50.904", "Ni -2.142 3.105 51.550", "Ni 0.638 1.543 48.737", "Ge -6.627 8.059 50.345", "Ge 3.517 7.818 47.536", "Ge -1.704 2.207 49.292", "Ge 0.184 2.464 52.121", "Ni -6.194 7.193 53.686", "Ni 0.628 1.575 54.348", "Ge 3.508 7.854 53.140", "Ge -1.709 2.236 54.894", "Ni -3.357 5.512 45.270", "Ni -4.542 7.932 45.917", "Ge -1.025 4.827 44.752", "Ge -2.215 7.261 46.469", "Ni -0.576 3.951 48.074", "Ni -3.350 5.516 50.901", "Ni -4.549 7.921 51.549", "Ni -1.767 6.363 48.730", "Ge -1.012 4.848 50.339", "Ge -2.912 4.620 47.529", "Ge -4.103 7.032 49.290", "Ge -2.223 7.279 52.121", "Ni -0.576 3.983 53.686", "Ni -1.780 6.391 54.348", "Ge -2.913 4.644 53.140", "Ge -4.117 7.052 54.894", "Ni -5.758 10.323 45.279", "Ni 1.064 4.686 45.925", "Ge -3.416 9.699 44.712", "Ge -4.613 12.070 46.474", "Ni -2.968 8.778 48.080", "Ni -5.760 10.331 50.900", "Ni 1.063 4.710 51.545", "Ni -4.176 11.183 48.739", "Ge -3.416 9.666 50.344", "Ge -5.306 9.434 47.540", "Ge 1.505 3.814 49.286", "Ge -4.633 12.093 52.121", "Ni -2.984 8.799 53.686", "Ni -4.188 11.206 54.348", "Ge -5.321 9.460 53.140", "Ge 1.501 3.841 54.894", "Ni -0.138 7.110 45.266", "Ni -1.343 9.529 45.934", "Ge 2.203 6.430 44.733", "Ge 0.986 8.853 46.480", "Ni 2.644 5.560 48.079", "Ni -0.140 7.118 50.902", "Ni -1.339 9.524 51.554", "Ni 1.440 7.960 48.741", "Ge 2.201 6.451 50.345", "Ge 0.308 6.215 47.530", "Ge -0.897 8.635 49.294", "Ge 0.986 8.884 52.121", "Ni 2.635 5.588 53.686", "Ni 1.431 7.996 54.348", "Ge 0.297 6.249 53.140", "Ge -0.906 8.657 54.894", "Ni -2.541 11.950 45.259", "Ni -3.741 14.330 45.918", "Ge -0.218 11.276 44.697", "Ge -5.419 5.657 46.475", "Ni 0.235 10.379 48.083", "Ni -2.546 11.936 50.901", "Ni -3.749 14.340 51.548", "Ni -0.966 12.791 48.741", "Ge -0.207 11.271 50.343", "Ge -2.100 11.050 47.533", "Ge -3.305 13.451 49.292", "Ge -5.433 5.674 52.121", "Ni 0.227 10.404 53.686", "Ni -0.977 12.812 54.348", "Ge -2.110 11.065 53.140", "Ge -3.314 13.473 54.894"], "doped": ["Ge -0.010 2.310 7.919", "Ge -2.016 13.998 9.249", "Ge -6.027 7.986 10.663", "Ge -0.007 12.063 12.077", "Ge -4.019 6.047 13.495", "Ge 2.002 10.064 14.913", "Ge -2.010 4.048 16.332", "Ge -0.009 6.323 7.919", "Ge -6.029 9.985 9.249", "Ge -6.027 11.999 10.663", "Ge -4.020 8.050 12.078", "Ge -4.019 10.060 13.495", "Ge -2.011 6.050 14.913", "Ge -2.010 8.060 16.331", "Ge -0.010 10.336 7.919", "Ge 1.997 5.972 9.249", "Ge 1.999 7.986 10.663", "Ge -4.020 12.063 12.077", "Ge -4.019 14.073 13.495", "Ge -2.011 10.063 14.913", "Ge -2.010 12.073 16.332", "Ge -4.023 6.323 7.919", "Ge 1.997 9.985 9.249", "Ge -2.014 3.973 10.663", "Ge 4.006 8.050 12.078", "Ge -0.005 2.034 13.495", "Ge -2.011 14.076 14.913", "Ge -6.023 8.060 16.331", "Ge -4.023 10.336 7.919", "Ge -2.016 5.972 9.249", "Ge -2.014 7.986 10.663", "Ge -0.007 4.037 12.077", "Ge -0.005 6.047 13.495", "Ge -6.024 10.063 14.913", "Ge 2.003 4.047 16.332", "Ge -4.023 14.349 7.919", "Ge -2.016 9.985 9.249", "Ge -2.014 11.999 10.663", "Ge -0.007 8.050 12.078", "Ge -0.005 10.060 13.495", "Ge 2.002 6.050 14.913", "Ge 2.004 8.060 16.331", "H -0.009 3.816 7.654", "H -0.009 1.657 6.536", "H -0.009 5.671 6.537", "H -0.009 7.829 7.655", "H -0.009 11.842 7.654", "H -0.010 9.683 6.536", "H -4.023 7.829 7.655", "H -4.023 5.671 6.537", "H -4.023 11.842 7.653", "H -4.022 9.683 6.536", "H -4.022 13.697 6.537", "H -4.022 15.855 7.656", "Ge 4.010 8.070 17.750", "Ge -0.002 2.054 19.169", "Ge -2.007 14.104 20.590", "Ge -6.020 8.089 22.010", "Ge 0.001 12.110 23.424", "Ge -4.015 6.092 24.842", "Ge 2.012 10.119 26.272", "Ge -2.008 4.104 27.695", "Ge 4.017 8.120 29.108", "Ge -0.003 4.058 17.752", "Ge -0.001 6.069 19.171", "Ge -6.021 10.090 20.588", "Ge 2.008 4.073 22.006", "Ge -4.012 8.100 23.430", "Ge -4.010 10.111 24.851", "Ge -2.009 6.097 26.258", "Ge -2.001 8.108 27.667", "Ge -0.002 4.119 29.119", "Ge -0.002 8.070 17.750", "Ge -0.002 10.080 19.169", "Ge 2.006 6.078 20.590", "Ge 2.007 8.088 22.011", "Ge -4.011 12.109 23.425", "Ge -4.011 14.117 24.844", "Ge -1.999 10.124 26.267", "Ge -2.002 12.135 27.691", "Ge 0.007 8.101 29.080", "Ge -0.003 12.084 17.751", "Ge -4.015 6.069 19.170", "Ge 2.005 10.090 20.588", "Ge -2.006 4.075 22.005", "Ge 4.014 8.099 23.431", "Ge 0.003 2.086 24.849", "Ge -2.005 14.133 26.266", "Ge -6.019 8.120 27.682", "Ge -0.001 12.142 29.120", "Ge -4.016 8.070 17.750", "Ge -4.015 10.079 19.169", "Ge -2.007 6.079 20.589", "Ge -2.006 8.089 22.011", "Ge 0.001 4.084 23.423", "Ge 0.002 6.090 24.846", "Ge -6.018 10.126 26.271", "Ge 2.011 4.106 27.702", "Ge -4.003 8.136 29.083", "Ge -4.016 12.084 17.751", "Ge -4.014 14.094 19.170", "Ge -2.008 10.089 20.587", "Ge -2.006 12.098 22.005", "Ge 0.001 8.098 23.431", "Ge 0.006 10.111 24.848", "Ge 2.011 6.096 26.263", "Ge 2.018 8.104 27.677", "Ge -4.002 12.146 29.121", "Ge -0.017 2.105 30.521", "Ge -5.975 6.154 31.963", "Ge -6.012 8.181 33.383", "Ge 0.040 12.175 34.863", "Ge -4.290 6.192 36.271", "Ge -1.774 1.888 37.865", "Ge 0.015 6.129 30.546", "Ge -6.020 10.140 31.912", "Ge -5.984 12.120 33.346", "Ge -4.059 8.241 34.883", "Ge -3.761 10.259 36.301", "Ge -2.185 6.208 37.584", "Ge -0.017 10.097 30.492", "Ge 2.029 6.135 31.972", "Ge 2.002 8.158 33.392", "Ge -3.895 12.111 34.678", "Ge -4.042 14.120 36.041", "S -1.026 8.148 38.255", "Ge -3.996 6.154 30.515", "Ge 1.966 10.126 31.920", "Ge -2.071 4.131 33.290", "Ge 0.006 0.179 34.807", "Ge 0.071 2.217 36.228", "Ge -2.332 13.923 37.799", "Ge -3.998 10.130 30.521", "Ge -2.005 6.173 31.952", "Ge -2.019 8.141 33.455", "Ge -0.066 4.069 34.632", "Ge -0.122 6.036 36.072", "Ge -5.922 10.892 37.451", "Ge -3.987 14.156 30.551", "Ge -1.990 10.105 31.949", "Ge -1.897 12.133 33.320", "Ge 0.021 8.191 34.863", "Ge 0.091 10.199 36.390", "Ge 1.964 5.372 37.176", "Ni 3.055 8.639 39.699", "Ni -2.276 2.870 40.139", "Ge -6.640 8.075 39.113", "Ge 0.117 2.395 40.862", "Ni -6.158 7.155 42.440", "Ni 0.609 1.527 43.179", "Ge 3.525 7.795 41.966", "Ge -1.750 2.148 43.686", "Ni -3.143 5.335 39.684", "Ni -4.529 8.020 40.340", "Ge -0.931 4.536 39.147", "Ge -2.336 7.164 40.928", "Ni -0.598 3.873 42.528", "Ni -1.817 6.288 43.175", "Ge -2.862 4.474 41.895", "Ge -4.111 6.996 43.654", "Ni -5.859 10.248 39.726", "Ni 1.044 4.642 40.403", "Ge -3.645 9.924 39.162", "Ge -4.633 12.109 40.705", "Ni -2.983 8.807 42.444", "Ni -4.143 11.191 43.058", "Ge -5.351 9.447 41.957", "Ge 1.531 3.769 43.657", "Ni -0.176 6.939 39.902", "Ni -1.361 9.335 40.198", "Ge 2.137 6.501 39.316", "Ge 0.971 8.733 40.898", "Ni 2.658 5.502 42.471", "Ni 1.424 7.922 43.163", "Ge 0.297 6.098 42.054", "Ge -0.932 8.584 43.675", "Ni -2.505 12.157 39.524", "Ni -3.754 14.350 40.355", "Ge -0.325 11.372 39.031", "Ge -5.310 5.741 40.765", "Ni 0.171 10.316 42.413", "Ni -0.960 12.743 43.053", "Ge -2.102 11.039 41.741", "Ge -3.273 13.417 43.626", "Ni -1.861 10.137 37.788", "Ni 3.053 8.674 45.289", "Ni -2.182 3.053 45.939", "Ge -6.633 8.026 44.735", "Ge 0.174 2.401 46.478", "Ni -6.184 7.154 48.083", "Ni 3.068 8.714 50.905", "Ni -2.145 3.096 51.552", "Ni 0.636 1.530 48.738", "Ge -6.630 8.049 50.348", "Ge 3.514 7.799 47.542", "Ge -1.710 2.190 49.294", "Ge 0.180 2.458 52.122", "Ni -6.194 7.193 53.686", "Ni 0.628 1.575 54.348", "Ge 3.508 7.854 53.140", "Ge -1.709 2.236 54.894", "Ni -3.371 5.481 45.278", "Ni -4.546 7.913 45.914", "Ge -1.035 4.798 44.774", "Ge -2.226 7.236 46.475", "Ni -0.584 3.930 48.077", "Ni -3.355 5.504 50.902", "Ni -4.554 7.913 51.551", "Ni -1.774 6.345 48.735", "Ge -1.015 4.835 50.344", "Ge -2.920 4.598 47.536", "Ge -4.109 7.018 49.294", "Ge -2.229 7.272 52.121", "Ni -0.576 3.983 53.686", "Ni -1.780 6.391 54.348", "Ge -2.913 4.644 53.140", "Ge -4.117 7.052 54.894", "Ni -5.763 10.299 45.284", "Ni 1.060 4.661 45.934", "Ge -3.420 9.673 44.698", "Ge -4.619 12.046 46.479", "Ni -2.972 8.762 48.081", "Ni -5.761 10.322 50.902", "Ni 1.061 4.702 51.549", "Ni -4.180 11.166 48.742", "Ge -3.418 9.654 50.347", "Ge -5.308 9.415 47.542", "Ge 1.499 3.800 49.289", "Ge -4.636 12.089 52.121", "Ni -2.984 8.799 53.686", "Ni -4.188 11.206 54.348", "Ge -5.321 9.460 53.140", "Ge 1.501 3.841 54.894", "Ni -0.149 7.079 45.272", "Ni -1.353 9.500 45.934", "Ge 2.202 6.402 44.744", "Ge 0.975 8.827 46.483", "Ni 2.641 5.541 48.081", "Ni -0.143 7.106 50.903", "Ni -1.343 9.516 51.557", "Ni 1.435 7.944 48.744", "Ge 2.199 6.439 50.349", "Ge 0.303 6.194 47.539", "Ge -0.904 8.619 49.298", "Ge 0.981 8.878 52.122", "Ni 2.635 5.588 53.686", "Ni 1.431 7.996 54.348", "Ge 0.297 6.249 53.140", "Ge -0.906 8.657 54.894", "Ni -2.545 11.917 45.263", "Ni -3.745 14.304 45.926", "Ge -0.234 11.243 44.695", "Ge -5.428 5.634 46.482", "Ni 0.227 10.358 48.085", "Ni -2.548 11.926 50.902", "Ni -3.752 14.334 51.552", "Ni -0.974 12.773 48.746", "Ge -0.208 11.256 50.347", "Ge -2.105 11.029 47.535", "Ge -3.310 13.438 49.295", "Ge -5.438 5.667 52.123", "Ni 0.227 10.404 53.686", "Ni -0.977 12.812 54.348", "Ge -2.110 11.065 53.140", "Ge -3.314 13.473 54.894"]}, "notes_on_the_results": {"warnings": ["In r²SCAN the Fermi level of the clean and doped cells lies at or past a band edge of Ge. Carriers then limit the shift, which depends on the method's gap and the slab's thickness.", "In HSE06 the Fermi level of the clean and doped cells lies at or past a band edge of Ge. Carriers then limit the shift, which depends on the method's gap and the slab's thickness.", "In r²SCAN a site about halfway to the interior of Ge differs from the like site there by −0.24 eV, so that reference depends on its depth or its neighbours."]}, "run_times": ["r²SCAN relaxation in our DFT code, 42 runs (265 to 266 atoms): 583 to 1,674 s each on 32 vCPUs (AMD EPYC).", "search of the dopant's sites with the learned potential PET-MAD (265 atoms): 1,608 s on 16 vCPUs (AMD EPYC).", "r²SCAN single point in our DFT code, 16 runs (2 to 266 atoms): 5 to 944 s each on 16 vCPUs (AMD EPYC, Intel Xeon).", "r²SCAN single point in our DFT code, 13 runs (265 to 266 atoms): 443 to 992 s each on 32 vCPUs (AMD EPYC).", "run in our DFT code that needed a larger machine, 3 runs (265 atoms): 816 to 1,003 s each on 32 vCPUs (AMD EPYC).", "r²SCAN single point in our DFT code, 3 runs (265 atoms): 1,711 to 2,217 s each on 60 vCPUs (Intel Xeon).", "HSE06 single point in our DFT code, 14 runs (265 to 266 atoms): 564 to 1,645 s each on 60 vCPUs (AMD EPYC, Intel Xeon).", "HSE06 single point in our DFT code (2 atoms): 7 s on 16 vCPUs (AMD EPYC).", "r²SCAN band edges of a bulk crystal in our DFT code, 2 runs (2 atoms): 6 to 7 s each on 16 vCPUs (AMD EPYC).", "HSE06 band edges of a bulk crystal in our DFT code (2 atoms): 9 s on 16 vCPUs (AMD EPYC)."]}